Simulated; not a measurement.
{"formula": "CoGaRhS4", "space_group": "P4_122", "property": "Bader charges", "method": {"name": "r²SCAN, with Bader's analysis of the density", "program": "our DFT code", "known_error": "In our tests on over 100 crystals, our DFT code's and VASP's mean charges of an element differed by 0.01 e in the median, and by about 0.3 e at most, in perchlorates, where our DFT code's match a calculation with all the electrons."}, "notes": ["Sites are numbered by element in the order of the structure's list, and are given only where an element's atoms differ by 0.05 e or more.", "A Bader charge is not an oxidation state: in a salt it's usually smaller, and in an alloy it also counts how the atoms share the space.", "Our own script averages the atoms' charges, and gives any maximum of the density on a bond between two like atoms of a non-metal or metalloid to those atoms.", "Electrons between the atoms, as in an electride, count as an atom's unless the density has a maximum there.", "The remaining notes are on the crystal's structure and ground state.", "Without a U, r²SCAN can turn an insulating sulfide or selenide with moments into a metal, as r²SCAN did GaV₄S₈ in our tests, though most such metals had no gap in HSE06 either.", "r²SCAN can give a metal moments that are too large, or that the real one lacks, and can choose the wrong order."], "structure": {"cell": {"a": 6.936, "c": 9.875}, "sites": [["Co", "4a", 0, 0.2473, 0], ["Ga", "4c", 0.2501, 0.2501, 0.375], ["Rh", "4b", 0.5, 0.2457, 0], ["S", "8d", 0.0199, 0.244, 0.7645], ["S", "8d", 0.2441, 0.4721, 0.9895]], "relaxed_in": "r²SCAN", "starting_structure": "a calculated one from the Open Quantum Materials Database"}, "values": {"mean_charges_e": {"Co": 0.81, "Ga": 1.19, "Rh": 0.63, "S": -0.66}, "charges_of_unlike_sites_e": {"S1": -0.69, "S2": -0.63}, "mean_basin_volumes_Å3": {"Co": 9.6, "Ga": 14.0, "Rh": 13.8, "S": 20.3}}, "ground_state": {"method": "r²SCAN", "program": "our DFT code", "energy_above_hull_meV_per_atom": 58, "magnetic_order": "ferromagnetic"}, "run_times": {"this_property": ["Our DFT code, r²SCAN single point with Bader charges (28 atoms, 245 k-points, spin-polarised): 1.9 min on 16 vCPUs (AMD EPYC)."]}}